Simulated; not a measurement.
{"formula": "Cu2ZrSe3", "space_group": "C2/m", "property": "Bader charges", "method": {"name": "r²SCAN, with Bader's analysis of the density", "program": "our DFT code", "known_error": "In our tests on over 100 crystals, our DFT code's and VASP's mean charges of an element differed by 0.01 e in the median, and by about 0.3 e at most, in perchlorates, where our DFT code's match a calculation with all the electrons."}, "notes": ["Sites are numbered by element in the order of the structure's list, and are given only where an element's atoms differ by 0.05 e or more.", "A Bader charge is not an oxidation state: in a salt it's usually smaller, and in an alloy it also counts how the atoms share the space.", "Our own script averages the atoms' charges, and gives any maximum of the density on a bond between two like atoms of a non-metal or metalloid to those atoms.", "The remaining notes are on the crystal's structure and ground state.", "r²SCAN puts Cu's and Ag's filled d levels too high, so such a compound's gap is typically 0.6 to 1.1 eV too narrow, and can close."], "structure": {"cell": {"a": 19.284, "b": 3.878, "c": 6.869, "beta": 97.23}, "sites": [["Cu", "4i", 0.0459, 0, 0.1596], ["Cu", "4i", 0.2899, 0, 0.5619], ["Zr", "4i", 0.3527, 0, 0.9558], ["Se", "4i", 0.0826, 0, 0.8311], ["Se", "4i", 0.2459, 0, 0.2188], ["Se", "4i", 0.4153, 0, 0.6468]], "relaxed_in": "r²SCAN", "starting_structure": "a calculated one, made by putting other elements into a structure from the Materials Project or the Crystallography Open Database and relaxing it with the learned potential PET-OMat"}, "values": {"mean_charges_e": {"Cu": 0.33, "Zr": 1.93, "Se": -0.86}, "charges_of_unlike_sites_e": {"Se1": -0.89, "Se2": -0.98, "Se3": -0.72}, "mean_basin_volumes_Å3": {"Cu": 14.0, "Zr": 13.6, "Se": 28.6}}, "ground_state": {"method": "r²SCAN", "program": "our DFT code", "energy_above_hull_meV_per_atom": 0, "magnetic_order": "none"}, "run_times": {"this_property": ["Our DFT code, r²SCAN single point with Bader charges (12 atoms, 160 k-points): 44 s on 4 vCPUs (AMD EPYC)."]}}